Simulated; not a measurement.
{"formula": "Na2CdBr2Cl2", "space_group": "Cmmm", "property": "relaxed structure and formation energy", "method": {"name": "r²SCAN+rVV10", "program": "dft"}, "notes": ["A learned potential took the relaxation's first steps, and DFT finished it. No distortion of lower symmetry was looked for, except any that an order of spins or orbitals brings, so the crystal may be unstable against one.", "The hull is built from a list of measured and predicted phases of these elements, in the same method. Most of those were relaxed by a learned potential and then loosely by DFT, which in a few left the potential's cell as it was.", "The formation energy is relative to bcc Na, hcp Cd, solid Br₂ and Cl₂ molecules.", "Our list of phases has no other structure of this formula, so none was compared.", "The gap of a halide in r²SCAN+rVV10 is typically 25 to 35% too narrow, by our tests."], "values": {"formation_energy_eV_per_atom": -1.666, "energy_above_hull_meV_per_atom": 10, "cohesive_energy_eV_per_atom": 2.98, "band_gap_eV": 3.73, "gap_is_direct": false, "least_direct_gap_eV": 3.78, "density_g_per_cm3": 3.59, "volume_Å3_per_atom": 25.72, "magnetic_order": "none", "dimensions_of_bonding": 3, "is_polar": false, "nearest_neighbours_Å": {"Cd–Cl": 2.67, "Cd–Br": 2.77, "Na–Cl": 2.78}, "neighbours": {"Na": "4 Cl at 2.78 Å and 2 Br at 2.94 Å [NaCl₄Br₂ octahedron, angles 85 to 95°]", "Cd": "2 Cl at 2.67 Å and 4 Br at 2.77 Å [CdCl₂Br₄ octahedron]", "Br": "2 Cd at 2.77 Å and 2 Na at 2.94 Å", "Cl": "1 Cd at 2.67 Å and 4 Na at 2.78 Å"}, "shortest_distances_of_other_pairs_Å": {"Na–Na": 3.89, "Cd–Cd": 3.94}, "lowest_mixture_of_other_formulas": [{"formula": "NaCl", "space_group": "Fm-3m", "share_of_atoms": 0.571, "formation_energy_eV_per_atom": -2.147, "structure_is_from": "the Materials Project"}, {"formula": "CdBr2", "space_group": "P6_3mc", "share_of_atoms": 0.429, "formation_energy_eV_per_atom": -1.048, "structure_is_from": "the Materials Project"}], "energy_above_that_mixture_meV_per_atom": 10}, "structure": {"cell": {"a": 7.787, "b": 11.749, "c": 3.936}, "sites": [["Na", "4e", 0.25, 0.25, 0], ["Cd", "2c", 0.5, 0, 0.5], ["Br", "4g", 0.2498, 0, 0], ["Cl", "4j", 0, 0.2723, 0.5]], "relaxed_in": "r²SCAN+rVV10", "before_relaxation": {"source": "a calculated one, made by putting other elements into a structure from the Materials Project or the Crystallography Open Database and relaxing it with the learned potential PET-OMat", "space_group": "Pbam", "cell": {"a": 7.961, "b": 12.271, "c": 4.005}, "sites": [["Na", "4g", 0.2409, 0.2527, 0], ["Cd", "2b", 0, 0, 0.5], ["Br", "4g", 0.2457, 0.0035, 0], ["Cl", "4h", 0.0085, 0.7779, 0.5]]}}, "notes_on_the_results": {"notes": ["The crystal's relaxation began in space group Pbam with 14 atoms in the primitive cell, and ended within 0.03 Å of the higher symmetry of space group Cmmm.", "Through its 2 Br and 4 Cl, Na shares edges with 4 Na and 4 Cd, and corners with 6 Na (Na–Cl/Br–Na 169 to 180°). Through its 4 Br and 2 Cl, Cd shares edges with 8 Na and 2 Cd.", "No moments survive from a start with parallel spins.", "The band gap is indirect, from the zone-boundary point k = (0, 1, 0.5) to Γ. The least direct gap lies at Γ. Here k is in the reciprocal axes of the conventional cell."], "on_the_method": {"known_error": "On compounds with a large volume per atom in our tests, it missed measured formation enthalpies by 0.06 eV per atom and volumes by 1.7% on average. Its competing phases and elements may have used any of our builds. Put on one zero, their energies agreed within 0.13 meV per atom in nine of ten, but about one magnetic run in fifty ended in another state."}}, "run_times": {"relaxation_and_ground_state": ["The learned potential PET-MAD, first guess at the structure, which DFT may not use (14 atoms): 9 s on 4 vCPUs (AMD EPYC).", "r²SCAN+rVV10 single point, 4 runs: from 10 s (7 atoms, 54 k-points, spin-polarised) to 24 s (14 atoms, 120 k-points) on 4 vCPUs (Intel Xeon), summing to 75 s.", "r²SCAN+rVV10 relaxation, 2 runs: 9 s (7 atoms, 54 k-points, 2 steps) and 35 s (14 atoms, 24 k-points, 7 steps) on 4 vCPUs (Intel Xeon).", "r²SCAN+rVV10 single point with band energies, 3 runs (7 atoms, 54 k-points): from 9 s (bands at 23 k-points) to 10 s (bands at 82 k-points) on 4 vCPUs (Intel Xeon), summing to 28 s.", "Together these used 10 vCPU-minutes."]}}